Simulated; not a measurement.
{"formula": "SrH2", "space_group": "Pnma", "property": "surface energy and band edges", "of": {"face": "(1 0 0)", "termination": "H, with H at 0.75 Å and Sr at 1.35 Å beneath it as cut"}, "method": {"name": "r²SCAN on a slab, with HSE06 for the band edges that are marked so", "program": "dft", "known_error": "In our tests on ten faces, ionisation energies were on average 0.4 eV off in HSE06 and 0.8 in r²SCAN, and up to 1.1 and 1.7 too low (MgO), and seven faces' affinities 0.3 and 0.4 eV off on average, and up to 0.9 and 1.2; the surface energy is untested."}, "notes": ["The cut breaks 21.4 Sr–H (2.46 to 2.69 Å) bonds per nm², for the two new faces together.", "The slab is bare and stoichiometric. A learned potential (PET-OMat) chose its cut and starting positions, from which r²SCAN relaxed it, with its middle held. A reconstruction may have been missed.", "The remaining notes are on the crystal's structure and ground state.", "The gap in r²SCAN is typically 20 to 30% too narrow, by our tests."], "structure": {"cell": {"a": 6.347, "b": 3.842, "c": 7.301}, "sites": [["Sr", "4c", 0.2393, 0.25, 0.1119], ["H", "4c", 0.3551, 0.25, 0.4281], ["H", "4c", 0.473, 0.25, 0.8224]], "relaxed_in": "r²SCAN", "starting_structure": "a measured one, of the deuterated compound, from the Crystallography Open Database", "slab": {"atoms": 36, "thickness_A": 19.0, "surface_cell": {"a": 3.84, "b": 7.3, "gamma": 90.0}}}, "values": {"surface_energy_J_per_m2": 0.53, "ionisation_energy_eV": 5.44, "electron_affinity_eV": 1.79, "ionisation_energy_hse06_eV": 5.82, "electron_affinity_hse06_eV": 1.66, "gap_at_face_eV": 3.65, "tensile_surface_stress_averaged_over_directions_N_per_m": 0.5, "outer_atoms_move_out_from_slab_middle_A": {"H": -0.33}}, "ground_state": {"method": "r²SCAN", "program": "dft", "energy_above_hull_meV_per_atom": 0, "magnetic_order": "none"}, "run_times": {"this_property": ["The learned potential PET-OMat, first guess at the structure, which DFT may not use (12 atoms): 8 s on 4 vCPUs (Intel Xeon).", "The learned potential PET-OMat, screening and relaxations of candidate slabs, 3 runs (at most 128 atoms): from 40 s (1 face) to 3.4 min (13 faces) on 16 vCPUs, summing to 4.9 min.", "r²SCAN relaxation in a fixed cell, 6 runs (cell with vacuum): from 7 s (24 atoms, 15 k-points, 3 steps) to 28 s (60 atoms, 10 k-points, 5 steps) on 16 vCPUs (AMD EPYC), summing to 83 s.", "r²SCAN single point, 9 runs: from 7 s (12 atoms, 72 k-points) to 39 s (36 atoms, 24 k-points, cell with vacuum) on 4 vCPUs (AMD EPYC), summing to 2.5 min.", "r²SCAN single point, 3 runs (18 k-points, cell with vacuum): from 8 s (36 atoms) to 13 s (60 atoms) on 16 vCPUs (AMD EPYC), summing to 31 s.", "r²SCAN single point with band energies, 3 runs (cell with vacuum): from 17 s (36 atoms, 18 k-points, bands at 26 k-points) to 33 s (60 atoms, 18 k-points, bands at 21 k-points) on 16 vCPUs (AMD EPYC), summing to 75 s.", "r²SCAN single point with band energies, 2 runs (12 atoms, bands at 1 k-point): 6 s (45 k-points) and 6 s (54 k-points) on 4 vCPUs (AMD EPYC).", "HSE06 single point with band energies (12 atoms, 45 k-points, bands at 4 k-points): 8 s on 16 vCPUs (AMD EPYC).", "HSE06 single point, 3 runs (8 k-points, cell with vacuum): from 14 s (24 atoms) to 35 s (36 atoms) on 16 vCPUs (AMD EPYC), summing to 66 s.", "Together these used 2.7 vCPU-hours.", "These runs were for 3 cuts of its faces together."]}}